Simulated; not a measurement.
{"formula": "Ni12RhGa3", "space_group": "P4/mmm", "property": "magnetic ground state among collinear orders", "method": {"name": "r²SCAN", "program": "dft", "known_error": "On metals of V to Ni other than oxides and halides in our tests, it told rightly whether a magnet has a net moment or is an antiferromagnet in 82 of 96, made strong magnets' net moments 14% too large on average, and gave moments to 13 of 22 that have no magnetic order. Its competing phases and elements may have used any of our builds. Put on one zero, their energies agreed within 0.13 meV per atom in nine of ten, but about one magnetic run in fifty ended in another state."}, "notes": ["The moments are spins alone, and a site's is that within a sphere whose radius is about 0.4 of its atom's shortest bond.", "A label such as Ni1 counts that element's sites, in the structure's order.", "Moments that are too large can reverse the polarisation's sign, as they do in iron.", "In our tests r²SCAN made most magnetic metals' net moments too large, a few by over half. A weak moment can be several times too large, and even a large one may not be real."], "caution": "Some of these results are doubtful; see the notes after them.", "values": {"magnetic_order": "ferromagnetic", "kind_of_order_is_decided_in_this_method": true, "net_moment_μB_per_formula_unit": 6.34, "magnetisation_T": 0.41, "site_moments_μB": {"Ni1": 0.83, "Ni2": 0.41, "Ni3": 0.43, "Ni4": 0.68, "Ni5": 0.35, "Rh": 0.9, "Ga1": -0.03}, "spin_polarisation_at_fermi_level_percent": -42, "list_of_orders": [{"order": "parallel spins", "energy_meV_per_magnetic_atom": 0}, {"order": "spins opposed in none of the Ni4–Ni4 pairs at 2.51 Å, none of the Ni4–Ni5 pairs at 3.53 Å, half of the Ni2–Ni3 pairs at 3.53 Å, none of the Ni1–Ni1 pairs at 3.56 Å and none of the Ni2–Ni2 pairs at 3.56 Å (0.3 to 0.8 μB on only 5/6 of the Ni)", "energy_meV_per_magnetic_atom": 12.8}, {"order": "spins opposed in none of the Ni4–Ni4 pairs at 2.51 Å, all of the Ni4–Ni5 pairs at 3.53 Å, none of the Ni1–Ni1 pairs at 3.56 Å and none of the Ni2–Ni2 pairs at 3.56 Å (0.3 to 0.9 μB on only 5/6 of the Ni)", "energy_meV_per_magnetic_atom": 19.2}]}, "structure": {"cell": {"a": 3.556, "c": 14.164}, "sites": [["Ni", "1a", 0, 0, 0], ["Ni", "1b", 0, 0, 0.5], ["Ni", "2g", 0, 0, 0.2509], ["Ni", "4i", 0, 0.5, 0.1266], ["Ni", "4i", 0, 0.5, 0.3756], ["Rh", "1c", 0.5, 0.5, 0], ["Ga", "1d", 0.5, 0.5, 0.5], ["Ga", "2h", 0.5, 0.5, 0.2528]], "relaxed_in": "r²SCAN", "starting_structure": "a calculated one from the Alexandria database"}, "ground_state": {"method": "r²SCAN", "program": "dft", "energy_above_hull_meV_per_atom": 32}, "notes_on_the_results": {"notes": ["By their coarse meshes of k-points, the list's energies can be several meV off.", "The polarisation is averaged over about 0.1 eV, and is negative since it favours the minority spin.", "This is the lowest state found from 46 collinear starts. The list's distances and energies, per magnetic atom, are from rougher runs with fewer k-points, on the structure relaxed from parallel spins. With the two compared states relaxed and with the full k-points, the best other state lies 11.1 meV per magnetic atom higher. The list leaves out further states, from +79 up. The atoms that count as magnetic here are 5/12 of the Ni and all of the Rh.", "The ground state leaves out spin–orbit coupling, which is strong on Rh, and can change or remove the moments, and with them the order and any gap."]}}